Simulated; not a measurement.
{"formula": "GeAs2Te4", "space_group": "R-3m", "property": "surface energy and band edges", "of": {"face": "(0 0 0 1)", "termination": "Te, with As at 1.56 Å beneath it as cut"}, "method": {"name": "r²SCAN+rVV10 on a slab, with HSE06 for the band edges that are marked so", "program": "dft", "known_error": "In our tests on ten faces, ionisation energies were on average 0.4 eV off in HSE06 and 0.8 in r²SCAN, and up to 1.1 and 1.7 too low (MgO), and seven faces' affinities 0.3 and 0.4 eV off on average, and up to 0.9 and 1.2; the surface energy is untested."}, "notes": ["Layers, chains or molecules can stay where the learned potential left them, with forces under the limit, so the outer atoms' moves are unsure.", "The cut breaks no bond between nearest neighbours.", "The slab is bare and stoichiometric. A learned potential (PET-OMat) chose its cut and starting positions, from which r²SCAN+rVV10 relaxed it, with its middle held. A reconstruction may have been missed.", "The remaining notes are on the crystal's structure and ground state.", "The ground state's two gaps alone don't show whether spin–orbit coupling has inverted the bands.", "With spin–orbit coupling a gap in r²SCAN+rVV10 is usually too narrow, unless the bands are inverted, so it needn't be nearer the real one than the gap without."], "caution": "Some of these results are doubtful; see the notes after them.", "structure": {"cell": {"a": 4.094, "c": 39.771}, "sites": [["Ge", "3a", 0, 0, 0], ["As", "6c", 0, 0, 0.4237], ["Te", "6c", 0, 0, 0.1295], ["Te", "6c", 0, 0, 0.2896]], "relaxed_in": "r²SCAN+rVV10", "starting_structure": "a calculated one from the Materials Project", "slab": {"atoms": 14, "thickness_A": 26.5, "surface_cell": {"a": 4.09, "b": 4.09, "gamma": 120.0}}}, "values": {"surface_energy_J_per_m2": 0.17, "cleavage_energy_meV_per_A2": 21.0, "ionisation_energy_eV": 4.6, "electron_affinity_eV": 4.35, "ionisation_energy_hse06_eV": 4.65, "electron_affinity_hse06_eV": 4.21, "gap_at_face_eV": 0.25, "tensile_surface_stress_averaged_over_directions_N_per_m": 0.4, "outer_atoms_move_out_from_slab_middle_A": {"Te": -0.02}}, "ground_state": {"method": "r²SCAN+rVV10", "program": "dft", "energy_above_hull_meV_per_atom": 22, "magnetic_order": "none"}, "notes_on_the_results": {"notes": ["The values leave out spin–orbit coupling, which takes the crystal's gap from 0.25 to 0.10 eV, and can move both band edges. If it inverts the bands, the real face may have states that cross the gap.", "The remaining notes are on the crystal's structure and ground state.", "In r²SCAN+rVV10, a gap as narrow as this crystal's is often half the real one, or less."]}, "run_times": {"this_property": ["The learned potential PET-OMat, first guess at the structure, which DFT may not use (7 atoms): 11 s on 4 vCPUs (Intel Xeon).", "The learned potential PET-OMat, screening and relaxations of candidate slabs, 2 runs (at most 128 atoms): 38 s (1 face) and 3.5 min (15 faces) on 16 vCPUs (AMD EPYC).", "r²SCAN+rVV10 relaxation in a fixed cell (7 atoms, 36 k-points, cell with vacuum, 3 steps): 21 s on 4 vCPUs (AMD EPYC).", "r²SCAN+rVV10 relaxation in a fixed cell, 3 runs (cell with vacuum): from 34 s (14 atoms, 36 k-points, 4 steps) to 12 min (42 atoms, 12 k-points, 6 steps) on 16 vCPUs, summing to 16 min.", "r²SCAN+rVV10 single point, 5 runs: from 7 s (7 atoms, 16 k-points, cell with vacuum) to 1.7 min (28 atoms, 4 k-points, cell with vacuum) on 4 vCPUs (AMD EPYC), summing to 2.5 min.", "r²SCAN+rVV10 single point, 3 runs: from 11 s (7 atoms, 182 k-points) to 84 s (28 atoms, 14 k-points, cell with vacuum) on 16 vCPUs, summing to 2.9 min.", "r²SCAN+rVV10 single point with band energies, 2 runs (cell with vacuum): 16 s (14 atoms, 49 k-points, bands at 16 k-points) and 3.6 min (42 atoms, 14 k-points, bands at 21 k-points) on 16 vCPUs (AMD EPYC).", "r²SCAN+rVV10 single point with band energies, 2 runs (7 atoms, bands at 1 k-point): 7 s (98 k-points) and 8 s (100 k-points) on 4 vCPUs (AMD EPYC).", "HSE06 single point with band energies, 3 runs (7 atoms, 100 k-points): from 1.9 min (bands at 9 k-points) to 3.7 min (bands at 12 k-points) on 16 vCPUs, summing to 8.2 min.", "HSE06 single point, 2 runs (cell with vacuum): 10 s (7 atoms, 16 k-points) and 6.9 min (28 atoms, 4 k-points) on 16 vCPUs (AMD EPYC).", "Together these used 11 vCPU-hours.", "These runs were for 2 cuts of its faces together."]}}